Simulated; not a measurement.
{"formula": "Tl6SI4", "space_group": "P4/mnc", "property": "refractive index and optical absorption", "method": {"name": "r²SCAN+rVV10 by independent particles, moved to HSE06's gap, without excitons, local fields, phonons or spin–orbit coupling", "program": "dft", "known_error": "In our tests on 54 crystals with direct gaps over 1.2 eV, it missed the refractive index measured below the gap by 3% on average, while Abbe numbers were about a quarter too high, and absorption near the edge was often only half the measured."}, "notes": ["If p, d or f levels of Tl and I form a band edge, spin–orbit coupling mixes them, which can shrink the spread between polarisations.", "The onsets share the error of HSE06's gap. In our tests on ten halides of Tl or Pb, HSE06 without spin–orbit coupling missed the measured gap by 0.3 eV on average, either way.", "In our tests on five halides of Tl or Pb, HSE06's gap with the coupling was 0.4 to 1.0 eV narrower than the measured one.", "The remaining notes are on the crystal's structure and ground state.", "Without spin–orbit coupling, the gap in r²SCAN+rVV10 of a halide of Tl or Pb is typically about 10% too narrow.", "With spin–orbit coupling a gap in r²SCAN+rVV10 is usually too narrow, so it needn't be nearer the real one than the gap without."], "caution": "Some of these results are doubtful; see the notes after them.", "structure": {"cell": {"a": 9.123, "c": 9.635}, "sites": [["Tl", "4e", 0, 0, 0.2999], ["Tl", "8h", 0.1086, 0.3106, 0], ["S", "2a", 0, 0, 0], ["I", "8g", 0.1623, 0.6623, 0.25]], "relaxed_in": "r²SCAN+rVV10", "starting_structure": "a measured one from the Crystallography Open Database"}, "values": {"refractive_index_at_long_wavelengths": 2.62, "electronic_permittivity": 6.84, "refractive_index_at_589_nm": 2.92, "refractive_index_at_589_nm_by_polarisation": {"across c": 2.85, "along c": 3.07}, "birefringence_at_long_wavelengths": 0.073, "birefringence_at_589_nm": 0.219, "abbe_number": null, "onset_of_direct_absorption_at_1_per_μm_eV": 2.22, "onset_above_band_gap_eV": 0.21, "onset_of_direct_absorption_at_10_per_μm_eV": 3.08, "direct_absorption_at_589_nm_per_μm": 0.68, "efficiency_of_an_ideal_solar_cell_0.5_μm_thick_by_direct_absorption_percent": 16.2}, "ground_state": {"method": "r²SCAN+rVV10", "program": "dft", "energy_above_hull_meV_per_atom": 0, "magnetic_order": "none"}, "notes_on_the_results": {"notes": ["Every transition is moved up by 0.27 eV, which makes the least direct gap 2.01 eV, as in HSE06. That is also its band gap.", "The transition across r²SCAN+rVV10's least direct gap, at Γ, is allowed: its Kane energy 2|p|²/m is 1.82 eV, as a mean over polarisations (0.00 across c and 5.4 along c).", "Some polarisation reaches 1 per μm at 2.04 eV, and at 2.86 eV all of them do, a spread of 0.82 eV. By axis, it is first reached at 2.86 eV across c and 2.04 eV along c.", "Up to 9 eV, the mean ε₂, smoothed by 0.1 eV, has a peak of 14 at 4.4 eV.", "Light of 589 nm lies above the direct gap, so the index there is the real part of a complex one, which we haven't tested and which can change fast with the wavelength. The mean index rises by 0.2519 from 656 to 486 nm, for an Abbe number of 7.6, which doesn't count, since the crystal absorbs at or near those wavelengths.", "Sunlight (AM1.5G) offers 14.3 mA/cm² above the band gap of 2.01 eV, of which a film 500 nm thick on a mirror, with no reflection at its front, absorbs 10.3. With only the radiative loss of a perfect absorber with that gap, a film's efficiency would be 16.2%.", "Spin–orbit coupling, which is left out, narrows the least direct gap by 0.23 eV, and may move the onsets by as much. The absorption at 589 nm could then be much stronger.", "The remaining notes are on the crystal's structure and ground state.", "The ground state's band edges weren't searched for again with spin–orbit coupling, so its gap with that may be too wide."]}, "run_times": {"this_property": ["HSE06 single point with band energies (22 atoms, 3×3×3 k-mesh, bands at 2 k-points): 53 s on 32 vCPUs (Intel Xeon).", "r²SCAN+rVV10 single point with independent-particle optics (22 atoms, 3×3×3 k-mesh, 135 empty bands, k·p interpolation between the k-points): 5.1 min on 16 vCPUs (AMD EPYC).", "r²SCAN+rVV10 single point with independent-particle optics (22 atoms, 3×3×3 k-mesh, 1 k-point for the optics, 46 empty bands): 28 s on 4 vCPUs (AMD EPYC).", "Together these used 1.9 vCPU-hours."]}}